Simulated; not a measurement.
{"formula": "V5Au", "space_group": "Cmmm", "property": "electric field gradients and quadrupole couplings", "method": {"name": "r²SCAN", "program": "dft", "known_error": "These runs use the DFT code's usual PAW data, as the ground state did."}, "notes": ["The gradients are for atoms at rest. Vzz is the tensor's principal value of largest size. A coupling is the size of eQVzz/h, for the isotope's tabulated quadrupole moment Q (Stone, IAEA, INDC(NDS)-0833, 2021). A site's number counts its element's sites in the structure's order.", "Spin–orbit coupling is left out, which can move the gradients at and beside Au. In our tests it moved some heavy elements' by next to nothing, and Bi's in Bi₂Se₃ by over half.", "The gradients are those of the magnetic state, whose order, uneven filling of the orbitals or slight distortion can give a site a gradient or an asymmetry that the structure's symmetry forbids. Where it makes a site's atoms differ, the largest is given. An NQR line leaves out the hyperfine field of that order, which would split it.", "The remaining notes are on the crystal's structure and ground state.", "r²SCAN can give a metal moments that are too large, or that the real one lacks, and can choose the wrong order."], "caution": "Some of these results are doubtful; see the notes after them.", "structure": {"cell": {"a": 4.364, "b": 12.425, "c": 3.112}, "sites": [["V", "2a", 0, 0, 0], ["V", "4i", 0, 0.3209, 0], ["V", "4j", 0, 0.1663, 0.5], ["Au", "2c", 0.5, 0, 0.5]], "relaxed_in": "r²SCAN", "starting_structure": "a calculated one from the Alexandria database"}, "values": {"sites": {"V1": {"Vzz_1e21_V_per_m2": -1.13, "asymmetry": 0.39, "isotope": "51V", "quadrupole_coupling_size_MHz": 1.43, "highest_NQR_line_MHz": 0.301}, "V2": {"Vzz_1e21_V_per_m2": -1.48, "asymmetry": 0.78, "isotope": "51V", "quadrupole_coupling_size_MHz": 1.86, "highest_NQR_line_MHz": 0.374}, "V3": {"Vzz_1e21_V_per_m2": -2.35, "asymmetry": 0.22, "isotope": "51V", "quadrupole_coupling_size_MHz": 2.95, "highest_NQR_line_MHz": 0.629}, "Au": {"Vzz_1e21_V_per_m2": 28.0, "asymmetry": 0.41, "Vzz_axis": "along c", "isotope": "197Au", "quadrupole_coupling_size_MHz": 371, "highest_NQR_line_MHz": 190}}}, "ground_state": {"method": "r²SCAN", "program": "dft", "energy_above_hull_meV_per_atom": 30, "magnetic_order": "antiferromagnetic"}, "notes_on_the_results": {"notes": ["By Löwdin's projections in the DFT code, Au's d orbitals hold 9.48 electrons, and dxy + dx²−y² − (dxz + dyz)/2 − dz² is −0.06, with z along the axis of Vzz. These counts move charge from anions to cations, so they compare only between sites with like neighbours, and to about 0.03 electron. A positive imbalance makes Vzz more positive, but uneven p orbitals, which aren't counted, often outweigh it.", "The gradient at Au is less sure than the known error says. Those of linear gold(I) were 11 to 38% too small, and those of square-planar gold(III) up to 1.9 mm/s off, most of all where the measured one is near zero.", "At V1, V2 and V3, a coarser mesh of k-points may change the gradient by up to a quarter, or by 0.04 × 10²¹ V/m² where it is small.", "The remaining notes are on the crystal's structure and ground state.", "In its magnetic order, a distortion strains the crystal by up to 0.2%, which is averaged out in the structure that is given."]}, "run_times": {"this_property": ["r²SCAN single point with electric field gradients (12 atoms, 1,080 k-points, spin-polarised): 79 s on 16 vCPUs (Intel Xeon).", "r²SCAN single point with electric field gradients on a coarser k-mesh as a check (12 atoms, 540 k-points, spin-polarised): 2.2 min on 16 vCPUs (Intel Xeon).", "r²SCAN single point (12 atoms, 576 k-points, spin-polarised): 51 s on 16 vCPUs (AMD EPYC).", "Together these used 69 vCPU-minutes."]}}